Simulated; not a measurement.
{"formula": "CuCNH2S2", "space_group": "P2_12_12_1", "property": "electronic permittivity and Born charges", "method": {"name": "HSE06 perturbation theory, with the ions held, on the structure from r²SCAN", "program": "dft", "known_error": "In our tests of HSE06 on 19 crystals without moments, the electronic permittivity was typically 2% from the measured one, and at worst 35% too low, but no tested crystal was molecular or hydrogen-bonded."}, "notes": ["The indices and the reflectance, at normal incidence, hold well below the gap and above the vibrations, and the polarisability is by Clausius and Mossotti's relation. A single permittivity is a mean over directions, and the single index and the reflectance follow from the mean electronic permittivity. The principal indices are listed lowest first, and the birefringence is their spread.", "Tensors have x along a and y in the plane of a and b, and a Born tensor is that of the atom at its site's listed position, with a row for each direction of the field. An element's sites are numbered in the structure's order.", "The structure's stability wasn't tested in HSE06.", "The remaining notes are on the crystal's structure and ground state.", "r²SCAN puts Cu's and Ag's filled d levels too high, so such a compound's gap is typically 0.6 to 1.1 eV too narrow, and can close."], "structure": {"cell": {"a": 5.922, "b": 6.651, "c": 9.5}, "sites": [["Cu", "4a", 0.0876, 0.2397, 0.1295], ["C", "4a", 0.0841, 0.0665, 0.7953], ["N", "4a", 0.0013, 0.0905, 0.6674], ["H", "4a", 0.0951, 0.0618, 0.5801], ["H", "4a", 0.1578, 0.6436, 0.846], ["S", "4a", 0.0889, 0.6066, 0.5619], ["S", "4a", 0.14, 0.0183, 0.3152]], "relaxed_in": "r²SCAN", "starting_structure": "a calculated one from the Materials Project"}, "values": {"electronic_permittivity": 4.62, "refractive_index": 2.15, "principal_refractive_indices": [1.929, 2.172, 2.331], "birefringence": 0.402, "reflectance_below_the_gap": 0.133, "electronic_polarisability_Å3_per_formula_unit": 12.2, "electronic_permittivity_tensor": [[5.43, 0, 0], [0, 3.72, 0], [0, 0, 4.72]], "born_charges_e": [{"site": "Cu", "mean": 0.64, "tensor": [[0.65, -0.21, 0.01], [-0.25, 0.6, -0.1], [-0.03, -0.14, 0.67]]}, {"site": "C", "mean": 1.57, "tensor": [[2.58, -0.92, -0.39], [-0.74, -0.18, 0.24], [-0.58, -0.19, 2.32]]}, {"site": "N", "mean": -1.41, "tensor": [[-1.19, 0.25, -0.5], [0.23, -0.63, -0.22], [-0.35, 0.16, -2.4]]}, {"site": "H1", "mean": 0.57, "tensor": [[0.29, 0.03, -0.08], [-0.03, 0.47, 0.19], [-0.25, 0.17, 0.96]]}, {"site": "H2", "mean": 0.52, "tensor": [[0.52, 0.03, -0.01], [0.13, 0.69, -0.07], [0.18, 0.03, 0.34]]}, {"site": "S1", "mean": -0.87, "tensor": [[-1.05, 0.01, 0.77], [-0.32, -0.39, 0.14], [0.86, -0.06, -1.18]]}, {"site": "S2", "mean": -1.02, "tensor": [[-1.79, 0.2, -0.09], [0.26, -0.57, -0.07], [-0.13, 0.11, -0.7]]}]}, "ground_state": {"method": "r²SCAN", "program": "dft", "energy_above_hull_meV_per_atom": 93, "magnetic_order": "none"}, "run_times": {"this_property": ["HSE06 single point (28 atoms, 18 k-points): 51 s on 16 vCPUs (Intel Xeon).", "HSE06 DFPT permittivity and Born charges with their ground state (28 atoms, 18 k-points, further k-points of its own for the field's response): 81 s on 32 vCPUs (Intel Xeon).", "Together these used 57 vCPU-minutes."]}}